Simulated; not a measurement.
{"formula": "CaBi2S4", "space_group": "Pnma", "property": "lattice thermal conductivity", "of": {"temperature_K": 600}, "method": {"name": "the phonons' Boltzmann equation with three-phonon, four-phonon and isotope scattering, and wave-like tunnelling between branches, on forces from r²SCAN+rVV10", "program": "The DFT code, phono3py 4.13 and FourPhonon 1.3, with our own scripts for the force constants", "known_error": "In our tests near 300 K, some in PBEsol, crystals that were too anharmonic for this method or had imaginary modes came out at 0.3 to 4 times the measured value."}, "notes": ["The crystal is taken as perfectly ordered, and any mixing of its elements on one kind of site, as in a solid solution, would usually lower the conductivity, and greatly if their masses differ widely.", "An element's sites are numbered in the order in which the structure lists them.", "Wavevectors q are in the reciprocal axes of the conventional cell.", "The vibrations are calculated without spin–orbit coupling, which can shift them with such heavy atoms.", "The remaining notes are on the crystal's structure and ground state.", "Without spin–orbit coupling, the gap in r²SCAN+rVV10 of a compound of Pb, Bi or Po can be far wider than the real one, as it is in PbTe and Bi₂Te₃.", "With spin–orbit coupling a gap in r²SCAN+rVV10 is usually too narrow, so it needn't be nearer the real one than the gap without."], "caution": "Some of these results are doubtful; see the notes after them.", "structure": {"cell": {"a": 13.52, "b": 3.936, "c": 13.21}, "sites": [["Ca", "4c", 0.125, 0.25, 0.0944], ["Bi", "4c", 0.3491, 0.25, 0.311], ["Bi", "4c", 0.3919, 0.25, 0.9226], ["S", "4c", 0.0339, 0.25, 0.894], ["S", "4c", 0.2558, 0.25, 0.4889], ["S", "4c", 0.2949, 0.25, 0.7427], ["S", "4c", 0.4794, 0.25, 0.1283]], "relaxed_in": "r²SCAN+rVV10", "starting_structure": "a calculated one from the Alexandria database"}, "values": {"conductivity_W_per_m_K": null}, "ground_state": {"method": "r²SCAN+rVV10", "program": "dft", "energy_above_hull_meV_per_atom": 23, "magnetic_order": "none"}, "notes_on_the_results": {"notes": ["The conductivity isn't settled, since at 600 K the calculated widths of its phonons are on average 9.0% of their frequencies, and we trust this perturbation theory only up to 8%. The fitted force constants give no imaginary phonon.", "The solution itself came to 0.94 W/(m K), as a mean over directions. That and the figures below may be far off, and count as no values. In our tests, crystals that were too anharmonic mostly came out at 0.4 to 0.9 times their measured conductivities, but CuI at 4 times. The force constants were fitted to the forces in 50 randomly displaced supercells, with Born charges found by perturbation theory with r²SCAN.", "By direction, the solution came to 0.77 W/(m K) along a, 1.36 along b and 0.68 along c.", "The heat capacity is 1.63 MJ/(m³ K). In displacements as large as classical thermal motion's, the cubic forces are 28% of the harmonic ones. The strongest bonds set that figure, which says little of a loosely held atom. Over all the modes, most of which carry little heat, the phonons' widths are on average 9.0% of their frequencies. Four-phonon collisions make 12% of the scattering of those that carry the heat.", "Half of the heat is carried by phonons below 35 cm⁻¹, and nine tenths below 107, in a spectrum that reaches 302. Half is carried by free paths of over 7.1 nm, in modes that hold 1.1% of the heat capacity. Half is carried by phonons that are faster than 1.5 km/s, and half by those that live longer than 4.4 ps. These medians follow whichever modes still carry the heat, so more scattering can raise them.", "By frequency, in steps of 20 cm⁻¹ from zero, the shares of the heat are 23, 34, 16, 12, 5, 2, 2, 2 and 2%, with 4% above 180. By branch, counted from the lowest at each wavevector, the first 6 carry 16, 16, 18, 4, 4 and 2%, and the other 78 together 40%.", "These are the 8 modes with the largest shares of the heat on this mesh of 325 wavevectors, each with its number of equivalent wavevectors, its frequency, speed and lifetime, and their joint share: branch 3 at q = (0, 1/13, 0), ×2, 28 cm⁻¹, 4.2 km/s, 11 ps, 2.9%; branch 3 at q = (0, 0, 1/5), ×2, 18 cm⁻¹, 3.5 km/s, 21 ps, 2.7%; branch 2 at q = (1/5, 1/13, 1/5), ×8, 22 cm⁻¹, 2.1 km/s, 16 ps, 2.6%; branch 3 at q = (1/5, 0, 0), ×2, 17 cm⁻¹, 3.5 km/s, 20 ps, 2.6%; branch 3 at q = (1/5, 0, 1/5), ×4, 26 cm⁻¹, 3.5 km/s, 10 ps, 2.4%; branch 3 at q = (0, 1/13, 1/5), ×4, 30 cm⁻¹, 3.6 km/s, 6.7 ps, 1.9%; branch 2 at q = (0, 1/13, 1/5), ×4, 19 cm⁻¹, 2.2 km/s, 18 ps, 1.9%; branch 2 at q = (1/5, 1/13, 0), ×4, 17 cm⁻¹, 2.1 km/s, 19 ps, 1.9%. The modes nearest Γ also stand for the longer waves that the mesh misses, so their shares, and those of the lowest frequencies, depend on the mesh.", "It would be 8% higher without four-phonon scattering, the same with one isotope of each element, and 1% lower by relaxation times, which treat every collision as resisting the flow. Tunnelling between modes gives 41% of it, or 0.39 W/(m K), which is left out of the shares of the heat above. Our own correction for the longest sound waves, which phono3py's mesh samples poorly, gives 7% of the conductivity. In grains of 100 nm, whose walls scatter every phonon, it is 0.86 W/(m K), or 91% as much. That includes 0.39 W/(m K) of tunnelling, which was calculated again with the walls' scattering added to the modes' widths. Of the heat in those grains, tunnelling aside, half is carried below 39 cm⁻¹ and nine tenths below 128, and the lowest three branches carry 43%. With tunnelling, the conductivity within such a grain is 0.70 W/(m K) along a, 1.26 along b and 0.61 along c. Tunnelling isn't calculated again for the mean values without four-phonon scattering and with one isotope of each element, but is held at 0.39 W/(m K).", "By the fitted force constants, the lowest optical mode at Γ is 26 cm⁻¹, moving the atoms mostly along b, with 84% of its kinetic energy on Bi (54% on Bi2 and 30% on Bi1) and 15% on S; and the lowest mode of the waves that double the cell, at q = (0, 0, 1/2), is 18 cm⁻¹, moving the atoms mostly along b, with 78% of its kinetic energy on Bi (42% on Bi2 and 36% on Bi1) and 18% on S. Under 40 cm⁻¹ the fit can be off by tens of cm⁻¹, and can hide a weak instability. A mode can be low because its atoms are heavy, so these shares needn't show which atom is held most loosely.", "At 600 K its phonons are strongly damped. Heat then also shifts their frequencies, which is left out, and can change the value by a third or more.", "A separate calculation of its harmonic spectrum, by frozen waves, found no imaginary mode at its own wavevectors."]}, "run_times": {"this_property": ["Drawing of randomly displaced supercells: 2 s on 4 vCPUs (Intel Xeon).", "r²SCAN+rVV10 single point, 54 runs: from 19 s (84 atoms, 5 k-points) to 2.7 min (140 atoms, 2×2×2 k-mesh) on 16 vCPUs, summing to 51 min.", "r²SCAN DFPT permittivity and Born charges with their ground state (28 atoms, 24 k-points, further k-points of its own for the field's response): 2.3 min on 16 vCPUs (Intel Xeon).", "phono3py and FourPhonon, phonon Boltzmann transport with three-phonon scattering and randomly sampled four-phonon processes, after a fit of force constants to given forces (28 atoms, 325 three-phonon q-points): 6.3 min on 16 vCPUs (Intel Xeon).", "Together these used 16 vCPU-hours."]}}